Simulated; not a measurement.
{"formula": "SrZnSi", "space_group": "P6_3/mmc", "property": "Seebeck coefficient against doping and temperature", "of": {"carriers": "electrons"}, "method": {"name": "Boltzmann equation at a constant relaxation time, on HSE06's bands with spin–orbit coupling, as our own script fitted them to its levels and r²SCAN's", "program": "The DFT code and BoltzTraP2 26.3.1", "known_error": "In our tests on five undoped semimetals at 300 K, it had the wrong sign in two, and missed the measured coefficients by 8 to 79 μV/K, while it gave another, Fe₂VAl, a false gap of about 1 eV. In later tests with the DFT code on ScAs and WSi₂, whose bands overlap by over 1 eV, it had the right signs, and missed their small coefficients by up to 7 μV/K. Our only test on a doped crystal whose bands overlap by over 0.1 eV in r²SCAN was Cu₃SbSe₄, which is really a semiconductor, and there it missed measured coefficients by up to 370 μV/K. Our checks add no k-points between the lines that a note describes, so a value can occasionally be off by several times what they show, above all where many bands cross near an edge, as in a supercell."}, "notes": ["Each mass is that of one parabolic band with as many electrons and the same conductivity or Seebeck coefficient. Those are of the electrons alone, and count the undoped crystal's own among them.", "The values without an axis are for grains of all orientations side by side.", "While one sign of carrier conducts, the coefficient depends on how the relaxation time changes with energy, and not on its length. The second set of values has scattering in proportion to the density of states, which in doped crystals missed measurements by more, nearly always falling short, and sometimes had the wrong sign. Among undoped semimetals it had the measured sign in CoSi, NbP, NbAs, TaAs and ScAs, but on r²SCAN's bands not in Fe₂VAl.", "Doping only moves the Fermi level in the static crystal's bands, which is crude at 10²¹ per cm³. Phonon drag and polarons are left out, and whether the crystal can be so doped or so heated isn't calculated."], "caution": "Some of these results are doubtful; see the notes after them.", "structure": {"cell": {"a": 4.274, "c": 9.037}, "sites": [["Sr", "2a", 0, 0, 0], ["Zn", "2c", "1/3", "2/3", 0.25], ["Si", "2d", "1/3", "2/3", 0.75]], "relaxed_in": "r²SCAN", "starting_structure": "a calculated one from the Materials Project"}, "values": {"net_doping_per_cm3": [1e+18, 1e+19, 1e+20, 1e+21], "seebeck_coefficient_microvolt_per_K": {"300 K": [-10, -11, -17, -28], "600 K": [-5, -6, -16, -51], "900 K": [1, 0, -10, -64]}, "seebeck_coefficient_with_scattering_by_density_of_states_microvolt_per_K": {"300 K": [73, 72, 54, -8], "600 K": [82, 82, 83, 15], "900 K": [73, 74, 77, 51]}, "seebeck_coefficient_by_axis_microvolt_per_K": {"a": {"300 K": [-7, -8, -13, -23], "600 K": [2, 1, -8, -42], "900 K": [12, 11, 2, -51]}, "c": {"300 K": [-40, -41, -49, -49], "600 K": [-64, -65, -77, -92], "900 K": [-88, -89, -100, -122]}}, "conductivity_over_relaxation_time_1e18_per_ohm_m_s": {"300 K": [31, 31, 32, 51], "600 K": [35, 35, 36, 52], "900 K": [41, 41, 41, 54]}, "conductivity_over_relaxation_time_by_axis_1e18_per_ohm_m_s": {"a": {"300 K": [42, 42, 44, 63], "600 K": [47, 47, 48, 64], "900 K": [55, 55, 54, 66]}, "c": {"300 K": [9.0, 9.1, 10, 27], "600 K": [11, 11, 12, 28], "900 K": [13, 13, 14, 29]}}, "undoped_seebeck_coefficient_microvolt_per_K": {"300 K": -10, "600 K": -5, "900 K": 1}, "undoped_seebeck_coefficient_with_scattering_by_density_of_states_microvolt_per_K": {"300 K": 73, "600 K": 82, "900 K": 73}, "undoped_seebeck_coefficient_by_axis_microvolt_per_K": {"a": {"300 K": -7, "600 K": 2, "900 K": 12}, "c": {"300 K": -40, "600 K": -64, "900 K": -88}}, "undoped_conductivity_over_relaxation_time_1e18_per_ohm_m_s": {"300 K": 31, "600 K": 35, "900 K": 41}, "undoped_conductivity_over_relaxation_time_by_axis_1e18_per_ohm_m_s": {"a": {"300 K": 42, "600 K": 47, "900 K": 55}, "c": {"300 K": 9.0, "600 K": 11, "900 K": 13}}, "undoped_carriers_of_each_sign_per_cm3": {"300 K": 2e+20, "600 K": 2.3e+20, "900 K": 2.9e+20}, "fermi_level_above_the_conduction_band_bottom_eV": {"300 K": [0.05, 0.05, 0.07, 0.2], "600 K": [0.03, 0.03, 0.05, 0.19], "900 K": [0.01, 0.01, 0.03, 0.17]}, "conductivity_mass_in_electron_masses": {"300 K": [0.64, 0.64, 0.64, 0.69], "600 K": [0.66, 0.66, 0.67, 0.72], "900 K": [0.7, 0.7, 0.71, 0.76]}, "seebeck_mass_in_electron_masses": {"300 K": [1.8, 1.8, 1.7, 1.6], "600 K": [1.7, 1.7, 1.7, 1.6], "900 K": [1.7, 1.7, 1.7, 1.7]}, "highest_power_factor_over_relaxation_time_1e10_W_per_m_K2_s": {"300 K": 3.9, "600 K": 13, "900 K": 22}, "doping_at_that_power_factor_per_cm3": {"300 K": 1e+21, "600 K": 1e+21, "900 K": 1e+21}, "seebeck_coefficient_at_that_power_factor_microvolt_per_K": {"300 K": -28, "600 K": -51, "900 K": -64}, "overlap_of_these_bands_eV": 0.37}, "ground_state": {"method": "r²SCAN", "program": "dft", "energy_above_hull_meV_per_atom": 0, "magnetic_order": "none"}, "notes_on_the_results": {"notes": ["The bands are r²SCAN's, corrected by a fit to HSE06's own levels at 44 k-points. Near the edges the fit misses a point that is left out of it by about 2 meV, on average.", "The bands have an overlap of 0.37 eV, against an overlap of 0.59 eV in r²SCAN with spin–orbit coupling. A narrow gap or an overlap can change much with the method, and these results with it.", "Within 0.3 eV of their bottom, the conduction bands have minima at M (3 valleys). Valleys with a barrier of under 15 meV between them count as one. Where two bands cross, the interpolation can make the crossing look like a valley.", "The sums count the calculated bands' states within 1.2 eV of the band edges, with BoltzTraP2's limit on the Fermi function's argument (fd._FD_XMAX) set to 60. For the second set, our script finds the mean squared velocity at each energy in bins of 0.005 meV, on up to eight randomly shifted k-meshes.", "BoltzTraP2 interpolated the bands from 2,204 k-points that symmetry leaves distinct, and misses further points near the edges by about 2 meV. The crystal's lattice planes lie up to 9.0 Å apart, so each k-point near a band edge was put on a line of 16 across the zone, at right angles to those planes. As a check, the sums were repeated with lines of half as many, and with a Fourier series that is smoother from one line to the next, and on a coarser mesh of the interpolated bands, each time with other random shifts. That changes the given tables of Seebeck coefficients and conductivities by 5% or less, with a coefficient's size taken as at least 86 μV/K and at most 500.", "If the real crystal has a gap, even HSE06 may leave it too narrow or closed, since the structure was relaxed without one, which can move the bonds that set it.", "The undoped crystal's own electrons and holes change the coefficient by 10 μV/K or more up to 10²¹ per cm³ at 300 K, up to 10²¹ at 600 K and up to 10²¹ at 900 K, and the second set's often at heavier doping and lower temperature too. Those values, of which some even have their sign reversed, hang on the overlap, and on giving electrons and holes the same relaxation time.", "The undoped values hang on the overlap, and the coefficient above all on the assumption that electrons and holes have the same relaxation time. At 300 and 600 K the two sets disagree even in its sign, so the bands alone don't settle it.", "The highest power factor is sought among the dopings of 10¹⁷ to 10²¹ per cm³ that give the coefficient the carriers' own sign, and leave the Fermi level within 0.5 eV of the overlap. At 300, 600 and 900 K it is still rising at one of those limits. At 300, 600 and 900 K its coefficient is under 100 μV/K in size, so the carriers' own conduction of heat would leave a poor thermoelectric.", "The remaining notes are on the crystal's structure and ground state.", "Learned potentials relaxed some other structures of this formula and put them higher, and DFT didn't calculate them, so one may still be lower."]}, "run_times": {"this_property": ["r²SCAN+SOC single point with band energies, 17 runs (6 atoms, 500 k-points): from 9 s (bands at 10 k-points) to 59 s (bands at 225 k-points) on 16 vCPUs, summing to 7.4 min.", "Gaussian-process model of a hybrid's correction to the bands, 3 runs: 2 s each on 4 vCPUs (AMD EPYC), summing to 6 s.", "HSE06+SOC single point with band energies, 2 runs (6 atoms, 75 k-points, light settings): 4.8 min (bands at 15 k-points) and 6.1 min (bands at 19 k-points) on 16 vCPUs (AMD EPYC).", "BoltzTraP2, band interpolation and Boltzmann transport, 4 runs (6 atoms, 7 bands): from 73 s to 3.0 min (both of those: 2,204 irreducible k-points) on 4 vCPUs (AMD EPYC), summing to 9.1 min.", "BoltzTraP2, band interpolation and search for valleys (6 atoms, 7 bands, 637 irreducible k-points): 34 s on 4 vCPUs (AMD EPYC).", "Together these used 5.5 vCPU-hours."]}}